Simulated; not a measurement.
{"series": "A free film of HfO2, 6 layers of cations thick, with 4 in each, at its crystal's own lattice, doped with 1 × (1 Mg for Hf and 1 O vacancy) in the cell", "what_changes": "the phase and its face", "about": "These values are gathered from the members' own records, and the series may have further members that aren't given here. A pair of members is compared in the methods that have both. The methods disagree on it if two put it in opposite orders, each by more than any stated margin, and it's otherwise too close to tell if one is within that margin. Signs are counted likewise. A percentage is null where the mean size is within the margin. Agreement between methods doesn't show that they're right.", "quantities": [{"quantity": "the segregation energy from the middle to the top layer, in eV for each atom of the first-named dopant", "methods_and_checks": ["Single points, in VASP unless another code is named, on r²SCAN+rVV10 structures that the learned potential PET-MAD searched, at 0 K with static nuclei. One-shot HSE06 is HSE06's energy and levels on r²SCAN+rVV10's orbitals, without self-consistency. Each member is in the lowest form that was found to keep its phase and its dopants' depth, and their sites in those needn't be alike. r²SCAN+rVV10's segregation energies, against 4 estimated from annealed surfaces (Y in ZrO2 and Al2O3, Ca in MgO and Mg in Al2O3): 143% off on average (our mark is 50%), and 3 are too large in size; 4 of 4 have the right sign. This missed our marks. Their trends across dopants, and the solution energies, are unchecked. A search with twice the effort, from another seed, found a lower form, by over 0.05 eV a cell, in 3 of 35 of the dopants' depths that keep their phase. The largest gain was 1.05 eV a cell, or 70% of their mean solution energy."], "members": [{"member": "monoclinic (P2₁/c), (-111)", "note": "Its record lists doubts. With the dopants in the second layer, the O vacancy has ended at or partly at the top face, so the values there include its own segregation.", "r²SCAN+rVV10": -1.905, "r²SCAN": -1.773, "PBEsol": -1.708, "LDA": -1.871, "one-shot HSE06": -1.703}, {"member": "monoclinic (P2₁/c), (001)", "note": "Its record lists doubts.", "r²SCAN+rVV10": -2.259, "r²SCAN": -2.063, "PBEsol": -2.104, "LDA": -2.473, "one-shot HSE06": -1.967}, {"member": "polar orthorhombic (Pca2₁), (001), with 2 × (OH⁻ added on the polarisation's positive face and H⁺ added on its negative one)", "note": "Its record lists doubts. With the dopants in the middle, the bonds of a face's layer change by 0.42 Å, though the film passes our mark, so the values that count from it include that rearrangement. Its top is the polarisation's negative face.", "r²SCAN+rVV10": -0.737, "r²SCAN": -0.566, "PBEsol": -0.559, "LDA": -0.839, "one-shot HSE06": -0.546}, {"member": "polar orthorhombic (Pca2₁), (100)", "note": "Its record lists doubts. With the dopants in the middle, the bonds of a face's layer change by 0.33 Å, though the film passes our mark, so the values that count from it include that rearrangement.", "r²SCAN+rVV10": -1.421, "r²SCAN": -1.295, "PBEsol": -1.254, "LDA": -1.493, "one-shot HSE06": -1.303}, {"member": "tetragonal (P4₂/nmc), (101)", "note": "The film leaves its phase with the dopants in the top layer and in the middle, so no value here counts from that. The undoped film may have such a lower form too, whether or not its own record has found one, so this doesn't show that the dopants cause it."}], "agreement": {"margin": 0.03, "all methods": {"on_each_member's_sign": {"agree": 4, "disagree": 0}, "on_each_pair's_order": {"agree": 6, "disagree": 0}}, "r²SCAN against r²SCAN+rVV10": {"on_each_member's_sign": {"agree": 4, "disagree": 0}, "on_each_pair's_order": {"agree": 6, "disagree": 0}, "mean_difference": 0.156, "mean_absolute_difference_as_percent_of_the_mean_size": 9.9, "mean_absolute_difference_in_changes_between_members_as_percent_of_their_mean_size": 4.9}, "PBEsol against r²SCAN+rVV10": {"on_each_member's_sign": {"agree": 4, "disagree": 0}, "on_each_pair's_order": {"agree": 6, "disagree": 0}, "mean_difference": 0.174, "mean_absolute_difference_as_percent_of_the_mean_size": 11.0, "mean_absolute_difference_in_changes_between_members_as_percent_of_their_mean_size": 2.7}, "LDA against r²SCAN+rVV10": {"on_each_member's_sign": {"agree": 4, "disagree": 0}, "on_each_pair's_order": {"agree": 6, "disagree": 0}, "mean_difference": -0.0885, "mean_absolute_difference_as_percent_of_the_mean_size": 6.7, "mean_absolute_difference_in_changes_between_members_as_percent_of_their_mean_size": 15.3}, "one-shot HSE06 against r²SCAN+rVV10": {"on_each_member's_sign": {"agree": 4, "disagree": 0}, "on_each_pair's_order": {"agree": 6, "disagree": 0}, "mean_difference": 0.201, "mean_absolute_difference_as_percent_of_the_mean_size": 12.7, "mean_absolute_difference_in_changes_between_members_as_percent_of_their_mean_size": 10.6}}}, {"quantity": "the segregation energy from the middle to the second layer, in eV for each atom of the first-named dopant", "methods_and_checks": ["Single points, in VASP unless another code is named, on r²SCAN+rVV10 structures that the learned potential PET-MAD searched, at 0 K with static nuclei. One-shot HSE06 is HSE06's energy and levels on r²SCAN+rVV10's orbitals, without self-consistency. Each member is in the lowest form that was found to keep its phase and its dopants' depth, and their sites in those needn't be alike. r²SCAN+rVV10's segregation energies, against 4 estimated from annealed surfaces (Y in ZrO2 and Al2O3, Ca in MgO and Mg in Al2O3): 143% off on average (our mark is 50%), and 3 are too large in size; 4 of 4 have the right sign. This missed our marks. Their trends across dopants, and the solution energies, are unchecked. A search with twice the effort, from another seed, found a lower form, by over 0.05 eV a cell, in 3 of 35 of the dopants' depths that keep their phase. The largest gain was 1.05 eV a cell, or 70% of their mean solution energy."], "members": [{"member": "monoclinic (P2₁/c), (-111)", "note": "Its record lists doubts. With the dopants in the second layer, the O vacancy has ended at or partly at the top face, so the values there include its own segregation.", "r²SCAN+rVV10": -0.77, "r²SCAN": -0.673, "PBEsol": -0.656, "LDA": -0.802, "one-shot HSE06": -0.653}, {"member": "monoclinic (P2₁/c), (001)", "note": "Its record lists doubts.", "r²SCAN+rVV10": -0.998, "r²SCAN": -0.943, "PBEsol": -0.988, "LDA": -1.08, "one-shot HSE06": -1.012}, {"member": "polar orthorhombic (Pca2₁), (100)", "note": "Its record lists doubts. With the dopants in the middle, the bonds of a face's layer change by 0.33 Å, though the film passes our mark, so the values that count from it include that rearrangement.", "r²SCAN+rVV10": -0.629, "r²SCAN": -0.621, "PBEsol": -0.639, "LDA": -0.733, "one-shot HSE06": -0.761}, {"member": "tetragonal (P4₂/nmc), (101)", "note": "The film leaves its phase with the dopants in the top layer and in the middle, so no value here counts from that. The undoped film may have such a lower form too, whether or not its own record has found one, so this doesn't show that the dopants cause it."}], "agreement": {"margin": 0.03, "all methods": {"on_each_member's_sign": {"agree": 3, "disagree": 0}, "on_each_pair's_order": {"agree": 2, "disagree": 1}}, "r²SCAN against r²SCAN+rVV10": {"on_each_member's_sign": {"agree": 3, "disagree": 0}, "on_each_pair's_order": {"agree": 3, "disagree": 0}, "mean_difference": 0.0533, "mean_absolute_difference_as_percent_of_the_mean_size": 6.7, "mean_absolute_difference_in_changes_between_members_as_percent_of_their_mean_size": 24.1}, "PBEsol against r²SCAN+rVV10": {"on_each_member's_sign": {"agree": 3, "disagree": 0}, "on_each_pair's_order": {"agree": 2, "disagree": 0, "too_close_to_tell": 1}, "mean_difference": 0.038, "mean_absolute_difference_as_percent_of_the_mean_size": 5.6, "mean_absolute_difference_in_changes_between_members_as_percent_of_their_mean_size": 33.6}, "LDA against r²SCAN+rVV10": {"on_each_member's_sign": {"agree": 3, "disagree": 0}, "on_each_pair's_order": {"agree": 3, "disagree": 0}, "mean_difference": -0.0727, "mean_absolute_difference_as_percent_of_the_mean_size": 9.1, "mean_absolute_difference_in_changes_between_members_as_percent_of_their_mean_size": 19.5}, "one-shot HSE06 against r²SCAN+rVV10": {"on_each_member's_sign": {"agree": 3, "disagree": 0}, "on_each_pair's_order": {"agree": 2, "disagree": 1}, "mean_difference": -0.00967, "mean_absolute_difference_as_percent_of_the_mean_size": 11.0, "mean_absolute_difference_in_changes_between_members_as_percent_of_their_mean_size": 67.5}}}, {"quantity": "the segregation energy from the second to the top layer, in eV for each atom of the first-named dopant", "methods_and_checks": ["Single points, in VASP unless another code is named, on r²SCAN+rVV10 structures that the learned potential PET-MAD searched, at 0 K with static nuclei. One-shot HSE06 is HSE06's energy and levels on r²SCAN+rVV10's orbitals, without self-consistency. Each member is in the lowest form that was found to keep its phase and its dopants' depth, and their sites in those needn't be alike. r²SCAN+rVV10's segregation energies, against 4 estimated from annealed surfaces (Y in ZrO2 and Al2O3, Ca in MgO and Mg in Al2O3): 143% off on average (our mark is 50%), and 3 are too large in size; 4 of 4 have the right sign. This missed our marks. Their trends across dopants, and the solution energies, are unchecked. A search with twice the effort, from another seed, found a lower form, by over 0.05 eV a cell, in 3 of 35 of the dopants' depths that keep their phase. The largest gain was 1.05 eV a cell, or 70% of their mean solution energy."], "members": [{"member": "monoclinic (P2₁/c), (-111)", "note": "Its record lists doubts. With the dopants in the second layer, the O vacancy has ended at or partly at the top face, so the values there include its own segregation.", "r²SCAN+rVV10": -1.135, "r²SCAN": -1.1, "PBEsol": -1.052, "LDA": -1.068, "one-shot HSE06": -1.05}, {"member": "monoclinic (P2₁/c), (001)", "note": "Its record lists doubts.", "r²SCAN+rVV10": -1.26, "r²SCAN": -1.119, "PBEsol": -1.117, "LDA": -1.393, "one-shot HSE06": -0.955}, {"member": "polar orthorhombic (Pca2₁), (100)", "note": "Its record lists doubts. With the dopants in the middle, the bonds of a face's layer change by 0.33 Å, though the film passes our mark, so the values that count from it include that rearrangement.", "r²SCAN+rVV10": -0.791, "r²SCAN": -0.674, "PBEsol": -0.616, "LDA": -0.759, "one-shot HSE06": -0.541}, {"member": "tetragonal (P4₂/nmc), (101)", "note": "The film leaves its phase with the dopants in the top layer and in the middle, so no value here counts from that. The undoped film may have such a lower form too, whether or not its own record has found one, so this doesn't show that the dopants cause it."}], "agreement": {"margin": 0.03, "all methods": {"on_each_member's_sign": {"agree": 3, "disagree": 0}, "on_each_pair's_order": {"agree": 2, "disagree": 1}}, "r²SCAN against r²SCAN+rVV10": {"on_each_member's_sign": {"agree": 3, "disagree": 0}, "on_each_pair's_order": {"agree": 2, "disagree": 0, "too_close_to_tell": 1}, "mean_difference": 0.0977, "mean_absolute_difference_as_percent_of_the_mean_size": 9.2, "mean_absolute_difference_in_changes_between_members_as_percent_of_their_mean_size": 22.6}, "PBEsol against r²SCAN+rVV10": {"on_each_member's_sign": {"agree": 3, "disagree": 0}, "on_each_pair's_order": {"agree": 3, "disagree": 0}, "mean_difference": 0.134, "mean_absolute_difference_as_percent_of_the_mean_size": 12.6, "mean_absolute_difference_in_changes_between_members_as_percent_of_their_mean_size": 19.6}, "LDA against r²SCAN+rVV10": {"on_each_member's_sign": {"agree": 3, "disagree": 0}, "on_each_pair's_order": {"agree": 3, "disagree": 0}, "mean_difference": -0.0113, "mean_absolute_difference_as_percent_of_the_mean_size": 7.3, "mean_absolute_difference_in_changes_between_members_as_percent_of_their_mean_size": 42.6}, "one-shot HSE06 against r²SCAN+rVV10": {"on_each_member's_sign": {"agree": 3, "disagree": 0}, "on_each_pair's_order": {"agree": 2, "disagree": 1}, "mean_difference": 0.213, "mean_absolute_difference_as_percent_of_the_mean_size": 20.1, "mean_absolute_difference_in_changes_between_members_as_percent_of_their_mean_size": 46.9}}}, {"quantity": "the solution energy in the middle, against the dopants' and the host's own compounds, in eV for each atom of the first-named dopant", "methods_and_checks": ["Single points, in VASP unless another code is named, on r²SCAN+rVV10 structures that the learned potential PET-MAD searched, at 0 K with static nuclei. One-shot HSE06 is HSE06's energy and levels on r²SCAN+rVV10's orbitals, without self-consistency. Each member is in the lowest form that was found to keep its phase and its dopants' depth, and their sites in those needn't be alike. r²SCAN+rVV10's segregation energies, against 4 estimated from annealed surfaces (Y in ZrO2 and Al2O3, Ca in MgO and Mg in Al2O3): 143% off on average (our mark is 50%), and 3 are too large in size; 4 of 4 have the right sign. This missed our marks. Their trends across dopants, and the solution energies, are unchecked. A search with twice the effort, from another seed, found a lower form, by over 0.05 eV a cell, in 3 of 35 of the dopants' depths that keep their phase. The largest gain was 1.05 eV a cell, or 70% of their mean solution energy."], "members": [{"member": "monoclinic (P2₁/c), (-111)", "note": "Its record lists doubts. With the dopants in the second layer, the O vacancy has ended at or partly at the top face, so the values there include its own segregation.", "r²SCAN+rVV10": 2.2, "r²SCAN": 2.05, "PBEsol": 1.953, "LDA": 2.163, "one-shot HSE06": 1.939}, {"member": "monoclinic (P2₁/c), (001)", "note": "Its record lists doubts.", "r²SCAN+rVV10": 2.175, "r²SCAN": 2.048, "PBEsol": 1.94, "LDA": 2.158, "one-shot HSE06": 1.983}, {"member": "polar orthorhombic (Pca2₁), (001), with 2 × (OH⁻ added on the polarisation's positive face and H⁺ added on its negative one)", "note": "Its record lists doubts. With the dopants in the middle, the bonds of a face's layer change by 0.42 Å, though the film passes our mark, so the values that count from it include that rearrangement. Its top is the polarisation's negative face.", "r²SCAN+rVV10": 0.543, "r²SCAN": 0.37, "PBEsol": 0.33, "LDA": 0.577, "one-shot HSE06": 0.266}, {"member": "polar orthorhombic (Pca2₁), (100)", "note": "Its record lists doubts. With the dopants in the middle, the bonds of a face's layer change by 0.33 Å, though the film passes our mark, so the values that count from it include that rearrangement.", "r²SCAN+rVV10": 1.693, "r²SCAN": 1.567, "PBEsol": 1.414, "LDA": 1.533, "one-shot HSE06": 1.493}, {"member": "tetragonal (P4₂/nmc), (101)", "note": "The film leaves its phase with the dopants in the top layer and in the middle, so no value here counts from that. The undoped film may have such a lower form too, whether or not its own record has found one, so this doesn't show that the dopants cause it."}], "agreement": {"margin": 0.03, "all methods": {"on_each_member's_sign": {"agree": 4, "disagree": 0}, "on_each_pair's_order": {"agree": 5, "disagree": 0, "too_close_to_tell": 1}}, "r²SCAN against r²SCAN+rVV10": {"on_each_member's_sign": {"agree": 4, "disagree": 0}, "on_each_pair's_order": {"agree": 5, "disagree": 0, "too_close_to_tell": 1}, "mean_difference": -0.144, "mean_absolute_difference_as_percent_of_the_mean_size": 8.7, "mean_absolute_difference_in_changes_between_members_as_percent_of_their_mean_size": 3.0}, "PBEsol against r²SCAN+rVV10": {"on_each_member's_sign": {"agree": 4, "disagree": 0}, "on_each_pair's_order": {"agree": 5, "disagree": 0, "too_close_to_tell": 1}, "mean_difference": -0.244, "mean_absolute_difference_as_percent_of_the_mean_size": 14.7, "mean_absolute_difference_in_changes_between_members_as_percent_of_their_mean_size": 3.9}, "LDA against r²SCAN+rVV10": {"on_each_member's_sign": {"agree": 4, "disagree": 0}, "on_each_pair's_order": {"agree": 5, "disagree": 0, "too_close_to_tell": 1}, "mean_difference": -0.045, "mean_absolute_difference_as_percent_of_the_mean_size": 3.8, "mean_absolute_difference_in_changes_between_members_as_percent_of_their_mean_size": 11.0}, "one-shot HSE06 against r²SCAN+rVV10": {"on_each_member's_sign": {"agree": 4, "disagree": 0}, "on_each_pair's_order": {"agree": 5, "disagree": 0, "too_close_to_tell": 1}, "mean_difference": -0.232, "mean_absolute_difference_as_percent_of_the_mean_size": 14.1, "mean_absolute_difference_in_changes_between_members_as_percent_of_their_mean_size": 5.8}}}, {"quantity": "the solution energy in the top layer, against the dopants' and the host's own compounds, in eV for each atom of the first-named dopant", "methods_and_checks": ["Single points, in VASP unless another code is named, on r²SCAN+rVV10 structures that the learned potential PET-MAD searched, at 0 K with static nuclei. One-shot HSE06 is HSE06's energy and levels on r²SCAN+rVV10's orbitals, without self-consistency. Each member is in the lowest form that was found to keep its phase and its dopants' depth, and their sites in those needn't be alike. r²SCAN+rVV10's segregation energies, against 4 estimated from annealed surfaces (Y in ZrO2 and Al2O3, Ca in MgO and Mg in Al2O3): 143% off on average (our mark is 50%), and 3 are too large in size; 4 of 4 have the right sign. This missed our marks. Their trends across dopants, and the solution energies, are unchecked. A search with twice the effort, from another seed, found a lower form, by over 0.05 eV a cell, in 3 of 35 of the dopants' depths that keep their phase. The largest gain was 1.05 eV a cell, or 70% of their mean solution energy."], "members": [{"member": "monoclinic (P2₁/c), (-111)", "note": "Its record lists doubts. With the dopants in the second layer, the O vacancy has ended at or partly at the top face, so the values there include its own segregation.", "r²SCAN+rVV10": 0.295, "r²SCAN": 0.277, "PBEsol": 0.245, "LDA": 0.293, "one-shot HSE06": 0.236}, {"member": "monoclinic (P2₁/c), (001)", "note": "Its record lists doubts.", "r²SCAN+rVV10": -0.083, "r²SCAN": -0.015, "PBEsol": -0.164, "LDA": -0.315, "one-shot HSE06": 0.016}, {"member": "polar orthorhombic (Pca2₁), (001), with 2 × (OH⁻ added on the polarisation's positive face and H⁺ added on its negative one)", "note": "Its record lists doubts. With the dopants in the middle, the bonds of a face's layer change by 0.42 Å, though the film passes our mark, so the values that count from it include that rearrangement. Its top is the polarisation's negative face.", "r²SCAN+rVV10": -0.194, "r²SCAN": -0.196, "PBEsol": -0.23, "LDA": -0.262, "one-shot HSE06": -0.28}, {"member": "polar orthorhombic (Pca2₁), (100)", "note": "Its record lists doubts. With the dopants in the middle, the bonds of a face's layer change by 0.33 Å, though the film passes our mark, so the values that count from it include that rearrangement.", "r²SCAN+rVV10": 0.272, "r²SCAN": 0.272, "PBEsol": 0.16, "LDA": 0.04, "one-shot HSE06": 0.19}, {"member": "tetragonal (P4₂/nmc), (101)", "note": "The film leaves its phase with the dopants in the top layer and in the middle, so no value here counts from that. The undoped film may have such a lower form too, whether or not its own record has found one, so this doesn't show that the dopants cause it."}], "agreement": {"margin": 0.03, "all methods": {"on_each_member's_sign": {"agree": 3, "disagree": 0, "too_close_to_tell": 1}, "on_each_pair's_order": {"agree": 4, "disagree": 1, "too_close_to_tell": 1}}, "r²SCAN against r²SCAN+rVV10": {"on_each_member's_sign": {"agree": 3, "disagree": 0, "too_close_to_tell": 1}, "on_each_pair's_order": {"agree": 5, "disagree": 0, "too_close_to_tell": 1}, "mean_difference": 0.012, "mean_absolute_difference_as_percent_of_the_mean_size": 10.4, "mean_absolute_difference_in_changes_between_members_as_percent_of_their_mean_size": 14.3}, "PBEsol against r²SCAN+rVV10": {"on_each_member's_sign": {"agree": 4, "disagree": 0}, "on_each_pair's_order": {"agree": 5, "disagree": 0, "too_close_to_tell": 1}, "mean_difference": -0.0698, "mean_absolute_difference_as_percent_of_the_mean_size": 33.1, "mean_absolute_difference_in_changes_between_members_as_percent_of_their_mean_size": 14.2}, "LDA against r²SCAN+rVV10": {"on_each_member's_sign": {"agree": 4, "disagree": 0}, "on_each_pair's_order": {"agree": 4, "disagree": 1, "too_close_to_tell": 1}, "mean_difference": -0.134, "mean_absolute_difference_as_percent_of_the_mean_size": 63.3, "mean_absolute_difference_in_changes_between_members_as_percent_of_their_mean_size": 46.9}, "one-shot HSE06 against r²SCAN+rVV10": {"on_each_member's_sign": {"agree": 3, "disagree": 0, "too_close_to_tell": 1}, "on_each_pair's_order": {"agree": 5, "disagree": 0, "too_close_to_tell": 1}, "mean_difference": -0.032, "mean_absolute_difference_as_percent_of_the_mean_size": 38.6, "mean_absolute_difference_in_changes_between_members_as_percent_of_their_mean_size": 31.7}}}, {"quantity": "the change in the top's vacuum level over the bottom's, with the dopants in the top layer, in eV", "methods_and_checks": [{"for": ["monoclinic (P2₁/c), (-111)", "monoclinic (P2₁/c), (001)", "polar orthorhombic (Pca2₁), (100)", "tetragonal (P4₂/nmc), (101)"], "about": "Single points, in VASP unless another code is named, on r²SCAN+rVV10 structures that the learned potential PET-MAD searched, at 0 K with static nuclei. One-shot HSE06 is HSE06's energy and levels on r²SCAN+rVV10's orbitals, without self-consistency. Each member is in the lowest form that was found to keep its phase and its dopants' depth, and their sites in those needn't be alike. It hasn't been checked against measurements. A search with twice the effort, from another seed, found a lower form, by over 0.05 eV a cell, in 3 of 35 of the dopants' depths that keep their phase. The largest gain was 1.05 eV a cell, or 70% of their mean solution energy. A doped film often has several nearly tied forms, and which is lowest can change the vacuum's step by 1 eV, or as much as its whole size."}, {"for": ["polar orthorhombic (Pca2₁), (001), with 2 × (OH⁻ added on the polarisation's positive face and H⁺ added on its negative one)"], "about": "Single points, in VASP unless another code is named, on r²SCAN+rVV10 structures that the learned potential PET-MAD searched, at 0 K with static nuclei. One-shot HSE06 is HSE06's energy and levels on r²SCAN+rVV10's orbitals, without self-consistency. Each member is in the lowest form that was found to keep its phase and its dopants' depth, and their sites in those needn't be alike. It hasn't been checked against measurements. A search with twice the effort, from another seed, found a lower form, by over 0.05 eV a cell, in 3 of 35 of the dopants' depths that keep their phase. The largest gain was 1.05 eV a cell, or 70% of their mean solution energy. With hydrogen on the faces, the levels depend on which of several nearly tied arrangements is lowest. In 33 of our first 94 watered films with several forms, those within 0.1 eV of each other differed by over 0.5 eV in the vacuum's step, and by up to 1.9 eV, or 30% of an ionisation energy. A doped film often has several nearly tied forms, and which is lowest can change the vacuum's step by 1 eV, or as much as its whole size."}], "members": [{"member": "monoclinic (P2₁/c), (-111)", "note": "Its record lists doubts. With the dopants in the second layer, the O vacancy has ended at or partly at the top face, so the values there include its own segregation.", "r²SCAN+rVV10": -0.3, "r²SCAN": -0.3, "PBEsol": -0.29, "LDA": -0.29}, {"member": "monoclinic (P2₁/c), (001)", "note": "Its record lists doubts. "}, {"member": "polar orthorhombic (Pca2₁), (001), with 2 × (OH⁻ added on the polarisation's positive face and H⁺ added on its negative one)", "note": "Its record lists doubts. With the dopants in the middle, the bonds of a face's layer change by 0.42 Å, though the film passes our mark, so the values that count from it include that rearrangement. Its top is the polarisation's negative face.", "r²SCAN+rVV10": 0.11, "r²SCAN": 0.11, "PBEsol": 0.09, "LDA": 0.08}, {"member": "polar orthorhombic (Pca2₁), (100)", "note": "Its record lists doubts. With the dopants in the middle, the bonds of a face's layer change by 0.33 Å, though the film passes our mark, so the values that count from it include that rearrangement.", "r²SCAN+rVV10": -0.01, "r²SCAN": -0.01, "PBEsol": -0.04, "LDA": -0.03}, {"member": "tetragonal (P4₂/nmc), (101)", "note": "The film leaves its phase with the dopants in the top layer and in the middle, so no value here counts from that. The undoped film may have such a lower form too, whether or not its own record has found one, so this doesn't show that the dopants cause it."}]}]}